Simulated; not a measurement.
{"formula": "La3Cu4Sb4O2", "space_group": "I4/mmm", "property": "plasma frequency and Fermi velocity", "method": {"name": "r²SCAN", "program": "The DFT code and BoltzTraP2 26.3.1", "known_error": "In our tests on 28 metals, its plasma frequencies missed the measured ones by 13% in the median and were mostly too high, most of all in the magnets Fe and FeSn, at 1.7 and 2.6 times the measured."}, "notes": ["BoltzTraP2 interpolated the bands from 513 irreducible k-points. The sums over the Fermi surface are at 300 K, without spin–orbit coupling. The plasma frequency is Drude's, unscreened. All electrons are taken to have one mean free path λ, which isn't calculated. Correlations that make electrons heavier are left out."], "values": {"plasma_frequency_eV": 2.78, "rms_fermi_velocity_1e5_m_per_s": 4.96, "resistivity_times_mean_free_path_1e-16_ohm_m2": 34.6, "lowest_plasma_frequency_eV": 0.63, "highest_plasma_frequency_eV": 3.38, "resistivity_times_mean_free_path_along_best_axis_1e-16_ohm_m2": 23.8, "resistivity_times_mean_free_path_along_worst_axis_1e-16_ohm_m2": 421}, "structure": {"cell": {"a": 4.266, "c": 29.87}, "sites": [["La", "2a", 0, 0, 0], ["La", "4e", 0, 0, 0.288], ["Cu", "8g", 0, 0.5, 0.1], ["Sb", "4e", 0, 0, 0.1488], ["Sb", "4e", 0, 0, 0.4501], ["O", "4d", 0, 0.5, 0.25]], "relaxed_in": "r²SCAN", "starting_structure": "a calculated one from the Open Quantum Materials Database"}, "ground_state": {"method": "r²SCAN", "program": "dft", "energy_above_hull_meV_per_atom": 36, "magnetic_order": "none"}, "notes_on_the_results": {"notes": ["The plasma frequency is 3.38 eV in the ab plane and 0.63 along c, with a root mean square of 2.78. On their own k-mesh, these sums have 0.25 states per eV and atom at the Fermi level.", "The resistivity times λ is 23.8 × 10⁻¹⁶ Ω m² in the ab plane and 421 along c, with a harmonic mean of 34.6."]}, "run_times": {"this_property": ["r²SCAN single point with band energies, 7 runs (13 atoms, 243 k-points): from 9 s (bands at 106 k-points) to 57 s (bands at 513 k-points) on 16 vCPUs, summing to 2.5 min.", "BoltzTraP2, band interpolation and Boltzmann transport, 4 runs (13 atoms, 5 bands): from 3 s (35 irreducible k-points) to 6 s (513 irreducible k-points) on 4 vCPUs (AMD EPYC), summing to 16 s.", "Together these used 40 vCPU-minutes."]}}